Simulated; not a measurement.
{"formula": "InGaMo2O8", "space_group": "P-3m1", "property": "orbital make-up of the electronic states", "method": {"name": "r²SCAN+U (U = 2.7 eV on Mo), with Löwdin's projections of the states", "program": "our DFT code", "known_error": "In our tests on eleven compounds of Cr to Ni, VASP's U, which acts on other orbitals than our DFT code's, gave the d states 1 to 9 points more of the valence edge, in one made the lowest empty state another band's, and moved the d states' centre up by up to 0.4 eV and the anion's p down by up to 0.6 in the five where those were compared, while another choice of orbitals often changes a share by 10 to 60% of itself."}, "notes": ["Our DFT code projects the states on free atoms' orbitals, made orthogonal by Löwdin's method, and our own script averages over energy, so counts and shares are approximate.", "A shell's centre is the mean energy of the middle 80% of its filled states, over all its element's atoms, and its marks are the means around their 10% and 90% points. Its count includes its share of the bonds, so a formally empty shell has one too.", "What a shell has below the lowest energy that is counted, as in the 2s bands of N, O and F, is left out, so its count can be short.", "Energies are from the valence-band top, and states are counted down to −12 eV, or −17 for In 5s and Ga 4s. A shell may have gaps between its marks, so its centre is a mean and needn't be a level. Weight in a distant band can pull a mark far out, and the centre too.", "The U lowers the filled states of the shell that it acts on and raises the empty ones, so these figures depend on its size.", "The shares of the highest filled and the lowest empty state are means over any states that are degenerate with them. Those within 0.3 eV can differ, since a flatter band nearby can outweigh that state.", "The rest of the states lies in shells that aren't named, such as most elements' outer s, or in no orbital, as between the atoms. Most metals' empty p shells aren't projected on, so their neighbours' counts and shares take in part of that weight.", "These states are calculated without spin–orbit coupling, which would split In 5p.", "The remaining notes are on the crystal's structure and ground state.", "In our tests on oxides, the gap in r²SCAN with a U missed measured ones by 0.5 eV on average, and was about as often too wide as too narrow."], "values": {"filled_shells": {"In 5s": {"electrons_per_atom": 1.9, "centre_eV": -0.79, "lower_mark_eV": -4.4, "upper_mark_eV": 0.0}, "In 5p": {"electrons_per_atom": 0.4, "centre_eV": -3.38, "lower_mark_eV": -4.9, "upper_mark_eV": -1.9}, "Ga 4s": {"electrons_per_atom": 0.4, "centre_eV": -7.34, "lower_mark_eV": -7.4, "upper_mark_eV": -6.0}, "Ga 4p": {"electrons_per_atom": 0.7, "centre_eV": -5.29, "lower_mark_eV": -5.9, "upper_mark_eV": -2.8}, "Mo 4d": {"electrons_per_atom": 3.4, "centre_eV": -4.52, "lower_mark_eV": -5.9, "upper_mark_eV": -3.2}, "O 2p": {"electrons_per_atom": 4.8, "centre_eV": -2.94, "lower_mark_eV": -5.5, "upper_mark_eV": -1.4}}, "shares_within_0.3_eV_of_the_valence_band_top_percent": {"In 5s": 66, "O 2p": 23, "Mo 4d": 5, "the rest": 5}, "shares_within_0.3_eV_of_the_conduction_band_bottom_percent": {"Mo 4d": 55, "O 2p": 32, "In 5p": 5, "Ga 4s": 2, "Ga 4p": 1, "the rest": 5}, "shares_of_the_highest_filled_state_percent": {"In 5s": 57, "O 2p": 35, "Mo 4d": 2, "the rest": 6}, "shares_of_the_lowest_empty_state_percent": {"Mo 4d": 54, "O 2p": 30, "Ga 4s": 5, "In 5p": 3, "the rest": 8}}, "structure": {"cell": {"a": 5.658, "c": 7.205}, "sites": [["In", "1a", 0, 0, 0], ["Ga", "1b", 0, 0, 0.5], ["Mo", "2d", "1/3", "2/3", 0.2634], ["O", "2d", "1/3", "2/3", 0.0245], ["O", "6i", 0.1603, 0.8397, 0.3389]], "relaxed_in": "r²SCAN+U (U = 2.7 eV on Mo)", "starting_structure": "a calculated one from the Open Quantum Materials Database"}, "ground_state": {"method": "r²SCAN+U", "program": "our DFT code", "energy_above_hull_meV_per_atom": 178, "magnetic_order": "none"}, "run_times": {"this_property": ["Our DFT code, r²SCAN+U single point with density of states (12 atoms, 100 k-points, 1,152-point k-mesh for the density of states): 13 s on 16 vCPUs (AMD EPYC)."]}}